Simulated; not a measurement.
{"material": "amorphous Sb₃₁Te₄₅Se₂₄", "family": "selector and phase-change alloys", "design": {"base": "Te", "second": "Se", "second_percent": 24, "third": "Sb", "third_percent": 31, "fourth": null, "fourth_percent": 0}, "nominal_atomic_percent": {"Sb": 31.0, "Se": 24.0, "Te": 45.0}, "method": "One cell of this glass, which learned potentials quenched from the melt and DFT then relaxed. One cell's values scatter about the glass's. The melts were cooled under a load, which was chosen to bring six trial glasses near their measured densities. So fast a quench leaves more disorder than a real glass has, and the composition may really crystallise or unmix. VASP then calculated the cells in r²SCAN+rVV10 at one k-point, without spin. A cell counts as relaxed if no force is over 0.15 eV/Å. A learned potential proposes how the ions follow a strain or a field, and directions in which it slides are pinned. That can leave one cell's modulus a fifth too high. The moduli are Voigt's averages, an upper bound. Neighbours are counted within 0.4 Å of the sum of their covalent radii but not across four-membered rings, and their means are over the atoms. The mean bond length averages each kind of bond's median. The formation energy is from the elements' crystals and molecules, whose runs had their own cutoff and k-meshes, with no correction. The electrons' responses are plain r²SCAN's. The spectrum is of independent electrons on a finer mesh, with the empty bands raised by HSE06's shift. Tauc's line is fitted where α is 100,000 to 400,000 per cm. The index is at 1550 nm, from that spectrum alone. The index leaves out the defects' absorption, below the Tauc gap or under 0.25 eV in r²SCAN. A nearly gapless cell's index can be a fifth from the others'.", "check_against_measurements": {"summary": "Against measurements on chalcogenide films and glasses, this method's mean error, and its root-mean-square error in a change, were: density 3% low and 4% (32 cases, and 1 with no value); Young's modulus 14% low and 20% (32 cases); index 7% high and 11% (18 cases); dielectric constant κ 4% high and 24% (8 cases, and 2 with no value); Tauc gap 22% low and 29% (27 cases). Over amorphous materials of all sorts, they were 1% high and 2% for 50 bond lengths, and 1% high and 13% for 53 coordination numbers. Between like materials the Tauc gap did no better than predicting no change. There were too few cases to judge dielectric constant κ. No formation energy or thermal conductivity was compared.", "properties": {"density": {"bar": "met", "least_change_taken_as_resolved": "10%"}, "Young's modulus": {"bar": "missed, with an error in a change of 20%, against a bar of 13% and 44% for predicting no change", "least_change_taken_as_resolved": "22%"}, "refractive index": {"bar": "missed, with an error in a change of 11%, against a bar of 3.5% and 22% for predicting no change", "least_change_taken_as_resolved": "13%"}, "mean bond length": {"bar": "missed, with an error in a change of 2.7% among films, against a bar of 2% and 22% for predicting no change", "least_change_taken_as_resolved": "4%"}, "mean coordination number": {"bar": "missed, with an error in a change of 13% (15% among films), against a bar of 10% and 69% for predicting no change", "least_change_taken_as_resolved": "17%"}}, "failed": {"Tauc gap, between like materials": "an error in a change of 29%, against a bar of 9% and 24% for predicting no change"}}, "atoms_in_the_cell": {"Sb": 32, "Se": 25, "Te": 46}, "density_g_per_cm3": 5.55, "youngs_modulus_gpa": 21.267, "mean_coordination": 2.447, "mean_bond_length_angstrom": 2.776, "formation_energy_ev_per_atom": -0.053, "refractive_index": 4.174, "tauc_gap_ev": 0.884, "bulk_modulus_gpa": 17.647, "shear_modulus_gpa": 8.185, "electronic_dielectric_constant": 14.938, "hse06_gap_between_levels_at_gamma_ev": 1.069, "failures": [], "structure_from_the_learned_potential": {"cubic_cell_side_angstrom": 14.929, "positions_angstrom": {"Sb": [[11.254, 1.859, 8.552], [9.816, 9.029, 5.175], [2.982, 1.798, 11.037], [5.873, 6.772, 13.648], [12.942, 1.872, 14.922], [9.255, 5.35, 7.369], [2.852, 6.042, 3.237], [2.665, 6.131, 11.177], [7.91, 13.583, 11.605], [3.712, 9.305, 7.165], [11.406, 8.125, 0.534], [14.415, 3.563, 12.124], [9.602, 4.607, 1.255], [3.866, 0.259, 6.96], [2.156, 9.763, 3.441], [0.384, 7.127, 8.084], [0.508, 10.796, 9.283], [4.686, 12.922, 3.147], [10.631, 10.917, 11.366], [3.496, 1.829, 3.224], [0.149, 0.835, 8.414], [4.896, 12.354, 10.411], [3.173, 3.824, 14.484], [2.766, 4.199, 6.713], [3.791, 14.734, 14.384], [9.598, 2.606, 4.535], [14.384, 6.203, 2.338], [10.035, 14.352, 0.144], [9.491, 12.656, 3.62], [14.152, 3.633, 5.916], [13.099, 11.374, 2.784], [10.112, 3.009, 12.695]], "Se": [[4.005, 8.16, 4.375], [1.035, 9.379, 6.85], [8.393, 4.55, 13.884], [5.763, 14.016, 8.343], [12.551, 8.053, 2.878], [1.6, 1.666, 13.326], [1.893, 14.522, 9.952], [9.146, 12.101, 13.354], [5.403, 0.647, 4.891], [3.43, 10.306, 9.644], [4.378, 4.388, 4.693], [9.765, 8.48, 11.927], [1.346, 2.142, 5.481], [2.617, 14.323, 2.381], [4.952, 0.34, 12.064], [12.631, 1.492, 6.311], [11.363, 11.123, 5.431], [10.638, 1.908, 1.255], [12.297, 14.739, 13.587], [8.617, 2.855, 6.929], [3.842, 10.809, 1.815], [13.187, 0.884, 10.18], [0.574, 6.275, 4.77], [1.407, 8.049, 1.523], [9.314, 8.987, 7.702]], "Te": [[11.997, 4.625, 8.725], [10.693, 11.163, 1.309], [7.721, 5.416, 9.764], [7.872, 14.661, 2.4], [7.36, 9.421, 12.138], [12.562, 10.27, 8.838], [12.004, 5.302, 11.533], [10.321, 14.123, 10.285], [1.949, 12.133, 12.597], [12.312, 5.483, 14.695], [14.429, 0.796, 2.209], [14.308, 13.143, 7.353], [5.084, 5.574, 1.141], [3.171, 12.226, 5.638], [10.925, 5.173, 4.5], [8.585, 14.084, 6.193], [7.064, 9.046, 0.359], [8.872, 7.5, 1.784], [4.842, 4.336, 11.938], [0.023, 12.361, 0.854], [7.474, 3.795, 3.114], [0.636, 13.251, 4.93], [4.632, 2.718, 8.239], [1.279, 3.466, 1.783], [6.825, 8.003, 7.717], [7.529, 10.497, 4.085], [8.472, 2.811, 10.413], [0.83, 3.872, 9.674], [7.254, 6.406, 5.431], [1.151, 10.174, 14.442], [4.9, 11.155, 13.367], [7.307, 10.921, 9.705], [12.988, 3.647, 3.328], [0.284, 8.22, 10.686], [6.58, 12.034, 6.356], [10.503, 12.717, 7.648], [0.882, 5.688, 13.432], [6.12, 13.055, 0.203], [5.171, 1.923, 0.762], [3.589, 8.216, 12.908], [12.87, 10.687, 13.016], [12.563, 7.81, 7.583], [12.442, 14.078, 3.452], [8.188, 0.865, 13.466], [3.978, 6.717, 8.28], [14.203, 12.59, 11.5]]}}, "structure_relaxed_by_dft": {"cubic_cell_side_angstrom": 15.201, "positions_angstrom": {"Sb": [[11.68, 2.006, 8.764], [9.567, 8.935, 4.961], [3.13, 1.748, 11.228], [6.156, 6.868, 14.142], [12.857, 2.038, 15.011], [9.718, 5.561, 7.617], [2.98, 6.101, 3.317], [2.782, 6.299, 11.386], [7.925, 13.611, 12.077], [3.756, 9.166, 7.269], [11.484, 8.308, 0.622], [15.051, 3.631, 12.538], [9.941, 4.508, 1.499], [3.706, 0.145, 7.147], [2.093, 9.783, 3.552], [0.106, 7.112, 8.207], [0.618, 10.815, 9.24], [4.48, 13.111, 3.356], [11.371, 11.257, 11.175], [3.505, 1.804, 3.539], [0.289, 0.796, 8.554], [4.918, 12.271, 10.566], [3.456, 3.828, 14.79], [2.887, 4.072, 6.814], [3.984, 14.941, 14.664], [10.059, 2.595, 4.914], [14.747, 6.58, 2.364], [10.229, 14.554, 15.015], [9.567, 12.807, 3.672], [13.979, 3.98, 5.853], [12.985, 11.619, 3.032], [10.306, 3.366, 12.985]], "Se": [[4.063, 8.306, 4.481], [0.997, 9.275, 6.944], [8.548, 4.542, 14.493], [5.64, 14.001, 8.629], [12.807, 8.378, 2.875], [1.657, 1.832, 13.537], [1.874, 14.738, 10.244], [9.646, 12.358, 13.575], [5.326, 0.422, 5.14], [3.393, 10.262, 9.865], [4.541, 4.476, 4.86], [10.336, 8.941, 11.421], [1.75, 1.93, 5.616], [2.583, 14.654, 2.464], [5.019, 0.223, 12.256], [12.934, 1.622, 6.481], [11.557, 11.535, 5.226], [10.797, 1.899, 1.405], [12.178, 0.268, 13.301], [8.959, 3.08, 7.24], [3.729, 10.952, 1.929], [13.617, 0.977, 10.307], [0.548, 6.456, 4.771], [1.5, 8.118, 1.504], [9.369, 9.664, 7.435]], "Te": [[12.244, 4.768, 9.056], [10.643, 11.355, 1.423], [8.007, 5.743, 9.926], [7.795, 14.709, 1.974], [7.879, 9.65, 12.252], [12.832, 10.602, 8.543], [12.101, 5.565, 12.238], [9.682, 14.936, 10.303], [2.208, 11.891, 13.115], [12.59, 5.724, 15.031], [14.442, 0.165, 1.507], [14.514, 13.513, 7.477], [5.362, 5.527, 1.293], [2.931, 12.269, 5.721], [11.493, 5.047, 4.803], [8.4, 14.401, 6.324], [7.283, 9.165, 0.339], [9.019, 7.502, 1.863], [4.854, 4.377, 12.332], [13.83, 13.095, 15.031], [7.929, 3.594, 3.322], [0.493, 13.494, 4.981], [4.73, 2.534, 8.394], [1.356, 3.568, 1.999], [7.024, 8.423, 7.813], [7.533, 10.838, 4.066], [8.475, 3.199, 10.862], [1.077, 4.138, 10.048], [7.576, 6.866, 5.439], [0.922, 11.826, 0.533], [5.245, 10.59, 13.486], [7.367, 10.949, 9.785], [14.043, 3.179, 3.115], [0.303, 8.347, 10.75], [6.587, 12.303, 6.556], [10.345, 13.489, 8.049], [1.026, 5.948, 13.683], [6.093, 13.145, 0.434], [5.303, 1.917, 0.67], [3.682, 8.27, 13.758], [13.476, 10.641, 12.942], [12.603, 7.896, 7.91], [12.736, 14.481, 3.52], [8.251, 0.798, 13.564], [4.341, 6.683, 8.375], [15.127, 12.693, 11.76]]}}, "run_times": ["melt and quench on a learned NEP in LAMMPS, and an anneal on PET-MAD-S 1.6, 6 runs (97 to 103 atoms): 653 to 1,347 s each on 4 vCPUs (AMD EPYC).", "r²SCAN+rVV10 relaxation in VASP, 6 runs (97 to 103 atoms): 1,277 to 3,151 s each on 16 vCPUs (AMD EPYC, Intel Xeon).", "r²SCAN response to a field in VASP, with no result, 2 runs: 133 to 151 s each on 16 vCPUs (AMD EPYC).", "r²SCAN+rVV10 elastic constants in VASP, 6 runs (97 to 103 atoms): 977 to 1,785 s each on 16 vCPUs (AMD EPYC, Intel Xeon).", "HSE06 levels in VASP, 4 runs (97 to 103 atoms): 244 to 491 s each on 16 vCPUs (AMD EPYC, Intel Xeon).", "r²SCAN optical spectrum in VASP, 4 runs (97 to 103 atoms): 528 to 856 s each on 16 vCPUs (AMD EPYC, Intel Xeon).", "r²SCAN response to a field in VASP, 2 runs (97 to 103 atoms): 3,124 to 3,688 s each on 16 vCPUs (AMD EPYC).", "r²SCAN+rVV10 force constants in VASP, 2 runs (97 to 103 atoms): 832 to 1,071 s each on 16 vCPUs (AMD EPYC)."]}